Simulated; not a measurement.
{"series": "A radical breaks one of a surface atom's bonds (the etchant: F; the surface: Si₀.₅Ge₀.₅(100)-(2×1), with one F on each dimer atom; the site: 4; the atom's end groups at first: F; the atom that the radical attacks: the reacting one; the kind of bond: one to the solid; the earlier steps' gas: F₂)", "what_changes": "the number of earlier steps on that atom, and where an atom has unlike bonds the one that breaks", "about": "These values are gathered from the members' own records, and the series may have further members that aren't given here. A pair of members is compared in the methods that have both. The methods disagree on it if two put it in opposite orders, each by more than any stated margin, and it's otherwise too close to tell if one is within that margin. Signs are counted likewise. A percentage is null where the mean size is within the margin. Agreement between methods doesn't show that they're right.", "quantities": [{"quantity": "the largest rise on the whole way from the reactants to the products, any desorption included, in eV", "methods_and_checks": [{"for": ["0, (*Ge)₂(*GeF)SiF, bond to *Ge (a back bond)", "1, (*Ge)₂SiF₂, bond to *Ge (a back bond)", "2, (*Ge)SiF₃, bond to *Ge (a back bond)"], "about": "Plane-wave PAW DFT on slabs in the DFT code, with no zero-point terms. A learned potential proposed the structures, r²SCAN+rVV10 converged them, and any other method is a single point on those. For five abstractions of H from silanes and germane by H or Br atoms in the gas, whose measured activation energies are 0.03 to 0.22 eV, r²SCAN+rVV10 and HSE06-D3(BJ) gave no barrier, and CCSD(T) on r²SCAN+rVV10's paths was 67% too low, so all missed our mark. The highest step of one atom's removal didn't predict the measured activation energies of eight whole etches of Si and SiO₂, and missed our mark. Three of those, all by halogens or their atoms, had a stage for which no path to a stable product was found, and the other five were off by 0.8 eV on average (about 80%). RPBE has no dispersion term, so can put a state that dispersion binds, as it does a large adsorbed molecule, far too high. The methods' agreement is therefore also counted without it."}, {"for": ["0, (*Ge)₂(*GeF)SiF, bond to *GeF (a dimer bond)"], "about": "Plane-wave PAW DFT on slabs in the DFT code, with no zero-point terms. A learned potential proposed the structures, r²SCAN+rVV10 converged them, and any other method is a single point on those. For five abstractions of H from silanes and germane by H or Br atoms in the gas, whose measured activation energies are 0.03 to 0.22 eV, r²SCAN+rVV10 and HSE06-D3(BJ) gave no barrier, and CCSD(T) on r²SCAN+rVV10's paths was 67% too low, so all missed our mark. The highest step of one atom's removal didn't predict the measured activation energies of eight whole etches of Si and SiO₂, and missed our mark. Three of those, all by halogens or their atoms, had a stage for which no path to a stable product was found, and the other five were off by 0.8 eV on average (about 80%). RPBE has no dispersion term, so can put a state that dispersion binds, as it does a large adsorbed molecule, far too high. The methods' agreement is therefore also counted without it. A value “on a cluster” is a hybrid's on the slab, corrected to the named method on a cluster that is cut from it, and so isn't independent of that hybrid's."}], "members": [{"member": "0, (*Ge)₂(*GeF)SiF, bond to *Ge (a back bond)", "note": "No saddle was found. Its own record lists a doubt. A search for the etchant's first reaction there has a record of its own. One of its states has partly filled levels, and so no true spin state. Its path was found by leading the etchant in along one line, and a free one may react elsewhere first.", "r²SCAN+rVV10": 0.0}, {"member": "0, (*Ge)₂(*GeF)SiF, bond to *GeF (a dimer bond)", "note": "Its radical was led past another atom, on which a free one would probably rest."}, {"member": "1, (*Ge)₂SiF₂, bond to *Ge (a back bond)", "note": "No saddle was found. Its own record lists a doubt. A search for the etchant's first reaction there has a record of its own. Its path was found by leading the etchant in along one line, and a free one may react elsewhere first.", "r²SCAN+rVV10": 0.0}, {"member": "2, (*Ge)SiF₃, bond to *Ge (a back bond)", "note": "No saddle was found. Its own record lists a doubt. Earlier steps left its group in a pit, and the value includes the relief of any strain there.", "r²SCAN+rVV10": 0.59, "HSE06-D3(BJ)": 0.48, "rev-vdW-DF2": 0.41, "RPBE": 0.0}]}, {"quantity": "the reaction energy, in eV", "methods_and_checks": [{"for": ["0, (*Ge)₂(*GeF)SiF, bond to *Ge (a back bond)", "1, (*Ge)₂SiF₂, bond to *Ge (a back bond)", "2, (*Ge)SiF₃, bond to *Ge (a back bond)"], "about": "Plane-wave PAW DFT on slabs in the DFT code, with no zero-point terms. A learned potential proposed the structures, r²SCAN+rVV10 converged them, and any other method is a single point on those. For five abstractions of H from silanes and germane by H or Br atoms in the gas, whose measured activation energies are 0.03 to 0.22 eV, r²SCAN+rVV10 and HSE06-D3(BJ) gave no barrier, and CCSD(T) on r²SCAN+rVV10's paths was 67% too low, so all missed our mark. The highest step of one atom's removal didn't predict the measured activation energies of eight whole etches of Si and SiO₂, and missed our mark. Three of those, all by halogens or their atoms, had a stage for which no path to a stable product was found, and the other five were off by 0.8 eV on average (about 80%). RPBE has no dispersion term, so can put a state that dispersion binds, as it does a large adsorbed molecule, far too high. The methods' agreement is therefore also counted without it."}, {"for": ["0, (*Ge)₂(*GeF)SiF, bond to *GeF (a dimer bond)"], "about": "Plane-wave PAW DFT on slabs in the DFT code, with no zero-point terms. A learned potential proposed the structures, r²SCAN+rVV10 converged them, and any other method is a single point on those. For five abstractions of H from silanes and germane by H or Br atoms in the gas, whose measured activation energies are 0.03 to 0.22 eV, r²SCAN+rVV10 and HSE06-D3(BJ) gave no barrier, and CCSD(T) on r²SCAN+rVV10's paths was 67% too low, so all missed our mark. The highest step of one atom's removal didn't predict the measured activation energies of eight whole etches of Si and SiO₂, and missed our mark. Three of those, all by halogens or their atoms, had a stage for which no path to a stable product was found, and the other five were off by 0.8 eV on average (about 80%). RPBE has no dispersion term, so can put a state that dispersion binds, as it does a large adsorbed molecule, far too high. The methods' agreement is therefore also counted without it. A value “on a cluster” is a hybrid's on the slab, corrected to the named method on a cluster that is cut from it, and so isn't independent of that hybrid's."}], "members": [{"member": "0, (*Ge)₂(*GeF)SiF, bond to *Ge (a back bond)", "note": "Its own record lists a doubt. A search for the etchant's first reaction there has a record of its own. One of its states has partly filled levels, and so no true spin state.", "r²SCAN+rVV10": -3.95, "HSE06-D3(BJ)": -3.56, "rev-vdW-DF2": -4.26, "RPBE": -3.76}, {"member": "0, (*Ge)₂(*GeF)SiF, bond to *GeF (a dimer bond)", "note": "Its own record lists a doubt. A search for the etchant's first reaction there has a record of its own.", "r²SCAN+rVV10": -4.49, "HSE06-D3(BJ)": -4.2, "rev-vdW-DF2": -4.59, "RPBE": -3.91, "ωB97M-V on a cluster": -4.42}, {"member": "1, (*Ge)₂SiF₂, bond to *Ge (a back bond)", "note": "Its own record lists a doubt. A search for the etchant's first reaction there has a record of its own.", "r²SCAN+rVV10": -4.18, "HSE06-D3(BJ)": -3.9, "rev-vdW-DF2": -4.45, "RPBE": -4.01}, {"member": "2, (*Ge)SiF₃, bond to *Ge (a back bond)", "note": "Its own record lists a doubt. Earlier steps left its group in a pit, and the value includes the relief of any strain there.", "r²SCAN+rVV10": -4.28, "HSE06-D3(BJ)": -4.2, "rev-vdW-DF2": -4.6, "RPBE": -5.1}], "agreement": {"margin": 0.03, "all methods but RPBE and ωB97M-V on a cluster": {"on_each_member's_sign": {"agree": 4, "disagree": 0}, "on_each_pair's_order": {"agree": 5, "disagree": 0, "too_close_to_tell": 1}}, "all methods": {"on_each_member's_sign": {"agree": 4, "disagree": 0}, "on_each_pair's_order": {"agree": 4, "disagree": 2}}, "HSE06-D3(BJ) against r²SCAN+rVV10": {"on_each_member's_sign": {"agree": 4, "disagree": 0}, "on_each_pair's_order": {"agree": 5, "disagree": 0, "too_close_to_tell": 1}, "mean_difference": 0.26, "mean_absolute_difference_as_percent_of_the_mean_size": 6.2, "mean_absolute_difference_in_changes_between_members_as_percent_of_their_mean_size": 54.7}, "rev-vdW-DF2 against r²SCAN+rVV10": {"on_each_member's_sign": {"agree": 4, "disagree": 0}, "on_each_pair's_order": {"agree": 5, "disagree": 0, "too_close_to_tell": 1}, "mean_difference": -0.25, "mean_absolute_difference_as_percent_of_the_mean_size": 5.9, "mean_absolute_difference_in_changes_between_members_as_percent_of_their_mean_size": 40.7}, "RPBE against r²SCAN+rVV10": {"on_each_member's_sign": {"agree": 4, "disagree": 0}, "on_each_pair's_order": {"agree": 4, "disagree": 2}, "mean_difference": 0.03, "mean_absolute_difference_as_percent_of_the_mean_size": 10.4, "mean_absolute_difference_in_changes_between_members_as_percent_of_their_mean_size": 245.3}}}]}